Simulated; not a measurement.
{"formula": "GdPtSb", "space_group": "F-43m", "property": "piezoelectric response", "method": {"name": "r²SCAN, from the Berry phases and stresses of strained cells, the Born charges and the vibrations at Γ, at 0 K, with those charges from Berry phases, and with the electronic permittivity in HSE06, in its magnetic order and averaged over that order's domains", "program": "dft", "known_error": "In our tests of r²SCAN on three crystals like wurtzite, d₃₃ was 2 to 20% from the measured one, and a soft crystal's coefficients, or those whose electrons' and atoms' parts largely cancel, can be much further off; none of those tests was on a magnet."}, "notes": ["Perturbation theory here doesn't take r²SCAN with spin, so the electronic permittivity, on which k² and g rest in part, is HSE06's. In our tests HSE06's electronic permittivity was 5% below the measured one in MnO, and 7 to 25% below PBEsol+U's in four oxides.", "The coefficients are the independent ones of one structural domain, in Voigt's notation, with x along a and y in the plane of a and b. e is for a held strain, and d for a free crystal. Both change sign in the inverted crystal.", "The remaining notes are on the crystal's structure and ground state.", "The ground state's two gaps alone don't show whether spin–orbit coupling has inverted the bands.", "With spin–orbit coupling a gap in r²SCAN is usually too narrow, unless the bands are inverted, so it needn't be nearer the real one than the gap without.", "r²SCAN can choose the wrong magnetic order, or give one to a crystal that really has none."], "caution": "Some of these results are doubtful; see the notes after them.", "values": {"largest_longitudinal_e_C_per_m2": 0.35, "largest_longitudinal_d_pC_per_N": 3.8, "largest_shear_d_pC_per_N": 6.5, "size_of_hydrostatic_d_pC_per_N": 0.0, "largest_longitudinal_g_mV_m_per_N": 24.1, "largest_thickness_coupling_k2_percent": 0.5, "largest_shear_thickness_coupling_k2_percent": 1.3, "largest_clamped_film_e31f_C_per_m2": 0.37, "largest_harvesting_figure_GPa": 0.87, "e_C_per_m2": {"e14": 0.3}, "d_pC_per_N": {"d14": 6.5}, "elastic_constants_GPa": {"C11": 173, "C12": 70.5, "C44": 46.8}}, "structure": {"cell": {"a": 6.629}, "sites": [["Gd", "4a", 0, 0, 0], ["Pt", "4c", 0.25, 0.25, 0.25], ["Sb", "4b", 0.5, 0.5, 0.5]], "relaxed_in": "r²SCAN", "starting_structure": "a calculated one from the Materials Project"}, "ground_state": {"method": "r²SCAN", "program": "dft", "energy_above_hull_meV_per_atom": 0, "magnetic_order": "antiferromagnetic"}, "notes_on_the_results": {"notes": ["The longitudinal e is largest in size along [111], at +0.35 C/m². Of that, −0.07 comes from the electrons with the atoms held, and +0.42 from the atoms' shifts, to which the vibration at 151 cm⁻¹ (59% Gd and 36% Sb, by kinetic energy) gives +0.26.", "A plate's most nearly longitudinal thickness vibration has a coupling k² of up to 0.5%, with the plate's normal along [111]. Along it, the static permittivity with the cell held is 17.4, and the stiffness against stretching is 167 GPa. A shear thickness vibration's k² is up to 1.3%, with the normal along [110]. Its motion is along (x, y, z) = (0.00, 0.00, 1.00), with an e of 0.30 C/m² in size and a stiffness at zero field of 46.8 GPa. The static permittivity along that normal is 17.4.", "In a film that its substrate holds in the plane, the transverse coefficient e₃₁,f, which is the charge on its faces for a stretch in the plane, is up to 0.37 C/m² in size, with the film's normal along (x, y, z) = (0.44, 0.44, 0.78). With that normal, e₃₁,f is −0.37 C/m² for a stretch along (x, y, z) = (0.71, −0.71, 0.00), against −0.16 for one across that. Of the −0.37, +0.07 comes from the electrons with the atoms held, and −0.44 from the atoms' shifts, to which the vibration at 151 cm⁻¹ (59% Gd and 36% Sb, by kinetic energy) gives −0.28. The harvesting figure e₃₁,f²/ε is up to 0.87 GPa, with the normal along (x, y, z) = (0.44, 0.44, 0.78), where the film's relative permittivity is 17.5.", "In size, the largest longitudinal d is 3.8 pC/N, along [111]. The largest voltage coefficient g of a plate with electrodes on its faces, which is d over the free crystal's permittivity, both along its normal, is 24.1 mV m/N, along [111]. The largest shear coefficient of any cut is 6.5 pC/N in size, with the field along [001], and the shear in the plane normal to the field. The crystal isn't polar, so an equal pressure on all sides gives no polarisation.", "A run warned that its k-mesh is coarse for the Berry phase, since the states at two neighbouring points overlap by only 0.71. So e and the figures that follow from it may be off, by an amount that we haven't tested.", "Spin–orbit coupling may invert the bands, and these values, which leave it out, could then be far off.", "A comparison in PBEsol, on the crystal relaxed again, gave no result. In PBEsol the least direct gap is only 0.20 eV, under our limit of 0.3 eV, below which the response to a field may not be converged. That relaxation, and any run in PBEsol with phonons or Berry phases, count in this record's times, but not in its values.", "The remaining notes are on the crystal's structure and ground state.", "Learned potentials relaxed some other structures of this formula and put them higher, and DFT didn't calculate them, so one may still be lower.", "Without spin–orbit coupling, a narrow gap in r²SCAN of a compound of Sb, Te, Hg or Tl can be too wide as well as too narrow."]}, "run_times": {"this_property": ["r²SCAN finite-difference Γ-point phonons with their ground state (6 atoms, 256 k-points, spin-polarised): 74 s on 16 vCPUs (AMD EPYC).", "r²SCAN single point with Berry-phase polarisation (6 atoms, 8×8×8 k-mesh, spin-polarised): 28 s on 4 vCPUs (AMD EPYC).", "r²SCAN single point with Berry-phase polarisation, 11 runs (6 atoms, spin-polarised): from 18 s to 38 s (both of those: 10×10×10 k-mesh) on 16 vCPUs (AMD EPYC), summing to 5.1 min.", "HSE06 single point (6 atoms, 64 k-points, spin-polarised): 21 s on 16 vCPUs (AMD EPYC).", "HSE06 DFPT permittivity and Born charges with their ground state (6 atoms, 64 k-points, 600-point non-uniform k-mesh for the field's response in a reduced basis, 3×3×3 k-mesh for the exact exchange in that response, spin-polarised): 16 min on 32 vCPUs (AMD EPYC).", "PBEsol single point, 2 runs (6 atoms, spin-polarised): 6 s (64 k-points) and 13 s (256 k-points) on 4 vCPUs (AMD EPYC).", "PBEsol relaxation (6 atoms, 256 k-points, spin-polarised, 5 steps): 15 s on 4 vCPUs (AMD EPYC).", "PBEsol single point with band energies, 3 runs (6 atoms, 256 k-points, spin-polarised): from 10 s (bands at 3 k-points) to 25 s (bands at 98 k-points) on 4 vCPUs (AMD EPYC), summing to 46 s.", "Together these used 11 vCPU-hours."]}}